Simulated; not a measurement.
{"formula": "Cu11Al9", "space_group": "P2/m", "property": "electric field gradients and quadrupole couplings", "method": {"name": "r²SCAN", "program": "dft", "known_error": "In our tests on 74 crystals, 83 quadrupole couplings of various elements lay typically 10% from the measured ones, and within 25% four times in five, though small ones can be far off."}, "notes": ["The gradients are for atoms at rest. Vzz is the tensor's principal value of largest size. A coupling is the size of eQVzz/h, for the isotope's tabulated quadrupole moment Q (Stone, IAEA, INDC(NDS)-0833, 2021). A site's number counts its element's sites in the structure's order."], "caution": "Some of these results are doubtful; see the notes after them.", "values": {"sites": {"Cu1": {"Vzz_1e21_V_per_m2": 4.69, "asymmetry": 0.97, "Vzz_axis": "at 76° to its shortest bond (to Cu)", "isotope": "63Cu", "quadrupole_coupling_size_MHz": 25.0, "highest_NQR_line_MHz": 14.3}, "Cu2": {"Vzz_1e21_V_per_m2": -3.13, "asymmetry": 0.5, "Vzz_axis": "at 55° to its shortest bond (to Al)", "isotope": "63Cu", "quadrupole_coupling_size_MHz": 16.7, "highest_NQR_line_MHz": 8.67}, "Cu3": {"Vzz_1e21_V_per_m2": -2.92, "asymmetry": 0.5, "Vzz_axis": "at 55° to its shortest bond (to Al)", "isotope": "63Cu", "quadrupole_coupling_size_MHz": 15.5, "highest_NQR_line_MHz": 8.09}, "Cu4": {"Vzz_1e21_V_per_m2": -3.15, "asymmetry": 0.05, "Vzz_axis": "along c (towards a neighbouring Cu)", "isotope": "63Cu", "quadrupole_coupling_size_MHz": 16.7, "highest_NQR_line_MHz": 8.37}, "Cu5": {"Vzz_1e21_V_per_m2": -1.5, "asymmetry": 0.89, "Vzz_axis": "towards a neighbouring Cu", "isotope": "63Cu", "quadrupole_coupling_size_MHz": 7.98, "highest_NQR_line_MHz": 4.48}, "Cu6": {"Vzz_1e21_V_per_m2": 1.55, "asymmetry": 0.82, "Vzz_axis": "at 74° to its shortest bond (to Al)", "isotope": "63Cu", "quadrupole_coupling_size_MHz": 8.25, "highest_NQR_line_MHz": 4.56}, "Cu7": {"Vzz_1e21_V_per_m2": -0.96, "asymmetry": 0.26, "Vzz_axis": "along c (along its bonds to Al and Cu)", "isotope": "63Cu", "quadrupole_coupling_size_MHz": 5.09, "highest_NQR_line_MHz": 2.57}, "Al1": {"Vzz_1e21_V_per_m2": 2.6, "asymmetry": 0.92, "isotope": "27Al", "quadrupole_coupling_size_MHz": 9.22, "highest_NQR_line_MHz": 2.47}, "Al2": {"Vzz_1e21_V_per_m2": -2.14, "asymmetry": 0.24, "isotope": "27Al", "quadrupole_coupling_size_MHz": 7.58, "highest_NQR_line_MHz": 2.25}, "Al3": {"Vzz_1e21_V_per_m2": -2.16, "asymmetry": 0.87, "isotope": "27Al", "quadrupole_coupling_size_MHz": 7.64, "highest_NQR_line_MHz": 2.07}, "Al4": {"Vzz_1e21_V_per_m2": -2.26, "asymmetry": 0.77, "isotope": "27Al", "quadrupole_coupling_size_MHz": 8.0, "highest_NQR_line_MHz": 2.2}, "Al5": {"Vzz_1e21_V_per_m2": -2.09, "asymmetry": 0.52, "isotope": "27Al", "quadrupole_coupling_size_MHz": 7.4, "highest_NQR_line_MHz": 2.12}}}, "structure": {"cell": {"a": 6.803, "b": 4.05, "c": 9.817, "beta": 89.89}, "sites": [["Cu", "1a", 0, 0, 0], ["Cu", "1c", 0, 0, 0.5], ["Cu", "1e", 0.5, 0.5, 0], ["Cu", "2m", 0.021, 0, 0.7575], ["Cu", "2m", 0.3382, 0, 0.609], ["Cu", "2n", 0.1623, 0.5, 0.8893], ["Cu", "2n", 0.4825, 0.5, 0.7438], ["Al", "1h", 0.5, 0.5, 0.5], ["Al", "2m", 0.3046, 0, 0.3407], ["Al", "2m", 0.3684, 0, 0.8832], ["Al", "2n", 0.1167, 0.5, 0.6235], ["Al", "2n", 0.1902, 0.5, 0.1478]], "relaxed_in": "r²SCAN", "starting_structure": "a guess, made by putting other elements into another crystal's structure, and relaxing or resizing it with learned potentials"}, "ground_state": {"method": "r²SCAN", "program": "dft", "energy_above_hull_meV_per_atom": 5, "magnetic_order": "none"}, "notes_on_the_results": {"notes": ["At Cu5, a coarser mesh of k-points changes the gradient by 9%.", "At Cu7, a coarser mesh of k-points changes the gradient by 14%.", "By Löwdin's projections, Cu1's d orbitals hold 9.76 electrons, and dxy + dx²−y² − (dxz + dyz)/2 − dz² is −0.02, with z along the axis of Vzz; Cu2's d orbitals hold 9.71 electrons, and dxy + dx²−y² − (dxz + dyz)/2 − dz² is −0.01, with z along the axis of Vzz; Cu4's d orbitals hold 9.71 electrons, and dxy + dx²−y² − (dxz + dyz)/2 − dz² is −0.02, with z along the axis of Vzz. These counts move charge from anions to cations, so they compare only between sites with like neighbours, and to about 0.03 electron. A positive imbalance makes Vzz more positive, but uneven p orbitals, which aren't counted, often outweigh it.", "At Al1, Al2, Al3, Al4 and Al5, a coarser mesh of k-points may change the gradient by up to a quarter, or by 0.04 × 10²¹ V/m² where it is small.", "Where the asymmetry is near 1, Vzz's sign and axis say little."]}, "run_times": {"this_property": ["r²SCAN single point with electric field gradients, 2 runs (20 atoms): 30 s (336 k-points) and 41 s (700 k-points) on 16 vCPUs (AMD EPYC).", "r²SCAN single point (20 atoms, 336 k-points): 40 s on 16 vCPUs (AMD EPYC).", "Together these used 30 vCPU-minutes."]}}